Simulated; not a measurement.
{"film": "amorphous Ga–Zn oxide (Ga:Zn = 5:1)", "defect": "a proton", "series": "Protons in whole cells of amorphous In–Ga–Zn oxides, from film to film", "method": "Plane-wave PAW DFT in our DFT code, at the one k-point (¼, ¼, ¼) and at the film's own fixed lattice. r²SCAN found the structures, with the middle of a smooth cutoff at 330 eV in the searches and then at 540 eV. HSE06, DD-PBE0 and HISS are single points at those structures, at 510 eV. DD-PBE0 has 1/ε∞ = 0.309 of exact exchange, by the film's calculated ε∞, and HISS is a double range-separated hybrid. An even number of electrons was relaxed without spin, and then tested for a lower magnetic state in r²SCAN, but not in the hybrids. \"HSE06, relaxed\" has each structure converged again in HSE06. The search alone was at the k-point (½, ½, ½). A site is named by the metals about its O in the perfect film. The proton was relaxed from three starts on every O, and from more on the lower ones, with no anneal of the film. The hydride was relaxed in holes throughout the cell, and again about the lowest. A minimum or a hop wasn't kept if its atoms that move over 0.5 Å are 20 or more, and form a chain across the cell, and so join their own images. A glass can relax for good when it's disturbed. So at low or limiting minima the defect was undone and the film relaxed, and any gain of over 0.05 eV was added back there, and at each minimum that is nearer to that film than to the first. That test can miss a gain, so a low site may still owe some of its depth to one. It can also find a gain that a form hadn't taken, which puts that form too high. At −1, H was also searched throughout the cell as a hydroxyl beside two electrons that metals trap, mostly by drawing two metals together as the O between them made way. That search was at (¼, ¼, ¼), and passed over any form whose undoing left the glass itself lower. Each such form has its own correction for images. It had no hops, so how fast it arises is unknown. The table's energies are r²SCAN single points at 540 eV on the search's structures. An O's lowest minimum may also be one that the search for hops came upon, and the low sites were searched hardest. The cell's lowest were relaxed again at 540 eV. A linear fit of ours, of the hybrids' energies to interatomic distances, then picked any further minima of charge +1 that a hybrid might put under the lowest, and up to three of those were converged too. One was passed over if it lay in another relaxed film, or if its own or a neighbour's undoing showed a gain in r²SCAN, or by that fit one of over half its depth in a hybrid. No value is the fit's. A formation energy has the Fermi level at the same method's conduction edge, with the atoms at rest, counts O from ½O₂ and H from ½H₂, and has Kumagai and Oba's correction for a charge's images, as the mean over the cell's converged structures at that charge. The level is the Fermi level at which the lowest forms that were found at the two charges tie, wherever they lie in the cell. It's counted from that edge, so one in the gap is negative. Lengths, charges and harmonic wavenumbers are r²SCAN's. In, Ga and Zn count as bonded to O within 2.65, 2.35 and 2.5 Å, and to H within 2.45, 2.2 and 2.25. A bond to O is broken or made if it passes that by 0.15 Å on both sides.", "film's_making": "The film is modelled by 8 cubic, periodic and stoichiometric cells of 174 atoms, with no surface and no hydrogen of their own. A learned potential cooled each from a melt, at 10 K/ps from 1,900 to 700 K, at no pressure. r²SCAN relaxed the cells to zero pressure, though a cube keeps a shear stress of about 1 GPa, and aged them: it put a vacancy (neutral, and +2) or a proton at each O, or a hydride beside each metal atom, relaxed, undid that and relaxed again, and kept any form that was over 0.04 eV lower with no O–O or metal–metal bond. A wider search can still find lower ones. A sputtered or ALD film isn't made so, and its structure may differ.", "known_errors": "In six cells of different compositions, r²SCAN's search for the proton went on with more starts at every O and about 70% more hops, which lowered the lowest site in one, by 0.06 eV. An anneal by a learned potential, of 32 ps at up to 900 K, then led to a deeper site in two, by 0.12 and 0.18 eV (9 and 15% of the long-range barrier), or in all six, by up to 0.5, if changes that span the cell count. None of those cells was of lowered density. Some of a site's depth in a hybrid may be a gain of the film's that r²SCAN lacks. The remaining tests were of defects at single sites in such films. Forms in five compositions were relaxed again in cells eight times as large, in r²SCAN at the lower cutoff and with no new search. Some bare vacancies then gave their electrons to the band, and fell by 0.4 to 1.5 eV (30% of r²SCAN's gap or more), so the small cell can hold forms that a film wouldn't. They were all three neutral ones whose filled level lay within 0.3 eV of the conduction edge, three of 13 from there to 0.7, and seven of nine at +1 within 0.6, but none of 13 deeper forms. With electrons kept at the defect, 39 levels moved by 0.05 eV (root mean square; 4% of that gap), and 81 formation energies by 0.06, but 20 others, in which more than five atoms move over 0.5 Å, by 0.18 (15%). At the same structures, 16 r²SCAN levels differed in VASP by 0.04 eV, and 40 formation energies by 0.07 (root mean squares; 3 and 5% of the gap). From each method's conduction edge, 29 levels lay on average 0.57 eV higher in r²SCAN than in the RPA with G₀W₀'s edge, and 0.40 higher in HSE06 (19 and 14% of G₀W₀'s gap). DD-PBE0's and HISS's differed from the RPA's by 2 and 5% of it (root mean squares), though their gaps are 17% wider. Those tests were made before the hydroxyl was searched at −1. With about twice the starts its energy stayed within 0.05 eV at 17 of 24 sites, fell at six, by up to 0.3 eV (about 25% of r²SCAN's gap), and rose at one, by 0.4. A site then also starts from the whole cell's other minima, which lowered about one in eight, by a median of 0.3 eV and up to 1.2. Others may be missed by as much. In cells eight times as large, 20 forms with two electrons trapped beside one H were relaxed again too. Five of the nine whose filled level lay over r²SCAN's conduction edge or within 0.3 eV of it gave them to the band, but none of 11 deeper ones. With their electrons kept, their levels moved by 0.05 eV (root mean square; 3% of r²SCAN's gap). With the hydroxyl, 13 r²SCAN levels differed in VASP by 0.02 eV (2% of the gap), and 11 lay on average 0.57 eV over the RPA's, HSE06's 0.36 over, DD-PBE0's 0.04 under and HISS's 0.06 over (19, 12, 1 and 2% of G₀W₀'s gap). The correction for images puts its whole charge at the H, which by a model of two point charges lowers its level by about 0.02 eV. ", "lab_check": "We found no measured thermodynamic level or formation energy of this defect in an amorphous film, so those and their trends with composition are unchecked. r²SCAN and HSE06 make H a shallow donor in crystalline ZnO, In₂O₃ and β-Ga₂O₃, as H or muonium is observed to be, while DD-PBE0 and HISS put its (+1/−1) level 0.3 eV under β-Ga₂O₃'s conduction edge. In dense amorphous InGaZnO₄ each method makes the lowest H⁺ stabler than the lowest H⁻ up to the conduction edge, in all eight cells, and in HSE06 no neutral atom was stable at any of 58 sites, as measured carriers and muons imply. A hydroxyl beside two trapped electrons, which was searched after that check, is stabler than the cell's lowest H⁺ at the edge in one of them in DD-PBE0 and HISS, and in none in r²SCAN or HSE06. With no bar set, H⁻'s filled level there (at the 50 or so sites where it stood out from the valence band) was on average 27% shallower in HSE06 than a measured state that grows with H but may be OH's, and 3 to 6% deeper in HISS and DD-PBE0. Five of hydrogen's harmonic wavenumbers in crystalline ZnO and In₂O₃ were 5.3% from measured ones in r²SCAN (root mean square, with the stretches' anharmonicity taken out), which just misses our bar of 5%. HSE06's gap of amorphous InGaZnO₄ is 21% under measured ones, and DD-PBE0's and HISS's are 8 to 9% over.", "cell": {"name": "cell 1", "atoms": "Ga60 Zn12 O102", "side_Å": 12.77, "film's_density_g/cm³": 5.2, "defects_per_cm³": "5e+20"}, "table_in_r²SCAN": {"columns": "the O and its metals; and at its lowest minimum, H's distances to that O and to the next in Å, the furthest move of an atom of the film in Å, and the energy. Energies are in eV, over the table's lowest.", "rows": ["72 Ga4 0.966 2.11 1.1 1.31", "73 Ga3 1.004 1.56 0.6 0.73", "74 Ga3 0.971 2.25 0.4 0.62", "75 Ga3 0.988 1.91 0.5 1.27", "76 Ga2Zn 0.970 2.16 1.0 0.00", "77 Ga2Zn 0.978 2.01 0.3 1.67", "78 Ga3 1.061 1.47 0.6 0.71", "79 Ga3Zn 1.021 1.55 1.1 1.48", "80 Ga3 0.988 1.72 1.1 1.05", "81 Ga2Zn 0.981 1.99 2.2 0.49", "82 Ga3 0.992 1.62 0.4 0.95", "83 Ga2Zn 0.970 2.21 0.4 1.42", "84 Ga2Zn 0.976 2.02 0.7 1.27", "85 Ga3 0.999 1.88 0.7 1.06", "86 Ga2Zn 1.010 1.65 0.4 1.12", "87 Ga3 0.978 1.99 1.4 0.58", "88 Ga4 0.980 2.08 0.8 1.13", "89 Ga3 1.017 1.60 0.7 0.73", "90 Ga2Zn 0.975 2.44 0.4 1.13", "91 Ga3Zn 1.055 1.46 0.5 1.79", "92 Ga2Zn 0.979 2.40 0.2 1.45", "93 Ga2 0.985 1.86 0.4 0.46", "94 Ga3 0.998 1.67 0.9 0.92", "95 Ga3 1.015 1.54 0.6 1.71", "96 Ga3 0.997 1.81 0.8 1.81", "97 Ga2Zn 0.979 2.17 0.3 1.41", "98 Ga3 0.987 1.82 1.5 1.49", "99 Ga3 0.979 2.45 0.3 1.53", "100 Ga3 1.020 1.62 0.4 1.04", "101 Ga3 1.022 1.53 1.0 1.14", "102 Ga2Zn2 0.996 1.69 0.6 1.48", "103 Ga3 0.981 1.85 1.2 0.89", "104 Ga3 0.995 1.68 0.9 1.11", "105 Ga3 0.994 2.04 0.9 2.01", "106 Ga3 0.972 2.53 1.0 0.98", "107 Ga3 0.973 2.35 0.6 1.31", "108 Ga2Zn 0.973 2.36 1.0 0.72", "109 Ga2Zn 0.982 1.86 1.1 0.77", "110 Ga3 0.973 2.29 1.3 1.37", "111 Ga3 0.973 2.61 0.3 1.62", "112 Ga3 0.998 1.71 1.0 0.78", "113 Ga3 0.973 2.13 1.3 0.79", "114 Ga3 0.987 1.73 0.5 1.22", "115 Ga3 0.974 2.12 0.8 0.94", "116 Ga3 0.976 2.43 0.3 1.24", "117 GaZn2 0.966 2.34 1.0 0.10", "118 Ga2Zn 0.969 2.25 0.8 1.14", "119 GaZn2 1.018 1.66 2.4 0.27", "120 Ga3 1.058 1.45 1.3 0.78", "121 Ga2Zn 1.014 1.52 0.8 0.51", "122 Ga2Zn2 0.993 1.69 0.6 1.32", "123 Ga2Zn 0.974 1.80 1.2 0.25", "124 Ga3Zn 0.981 1.96 0.7 1.69", "125 Ga3 1.019 1.54 0.5 1.42", "126 Ga3Zn 1.006 1.70 2.4 1.11", "127 Ga3 0.983 1.78 1.5 0.16", "128 Ga3 0.977 2.29 0.3 1.67", "129 Ga3 0.996 1.68 0.5 0.85", "130 Ga3 0.979 1.95 0.7 1.12", "131 Ga2Zn 0.990 1.73 0.3 0.90", "132 Ga2 1.022 1.54 0.3 0.73", "133 GaZn2 0.972 2.44 1.0 0.37", "134 Ga3Zn 0.977 2.07 0.5 1.69", "135 GaZn3 0.985 1.84 1.1 1.69", "137 Ga3 0.989 1.85 0.8 1.62", "138 Ga2Zn 0.995 1.78 2.4 0.15", "139 Ga4 0.990 1.65 0.4 2.06", "140 Ga3 0.972 2.15 0.3 1.26", "141 GaZn3 0.973 2.08 0.7 0.84", "142 Ga3Zn 0.997 1.74 0.8 1.67", "143 Ga3 0.980 2.05 1.0 1.17", "144 Ga3 1.011 1.67 1.0 1.58", "145 Ga3 0.984 1.92 0.3 1.15", "146 Ga3 0.983 1.83 1.0 1.00", "147 Ga3 0.985 2.15 0.4 1.92", "148 Ga3 0.972 2.29 0.2 1.57", "149 Ga3 0.963 2.22 0.5 0.76", "150 Ga2Zn 0.988 1.71 0.8 0.66", "151 Ga2Zn2 0.974 2.18 0.6 1.67", "152 Ga3Zn 0.988 1.84 1.3 1.28", "153 Ga3 0.998 1.73 0.3 1.29", "154 Ga2Zn 0.975 2.28 0.6 0.96", "155 Ga3Zn 0.984 2.00 0.6 1.47", "157 Ga2Zn2 0.971 2.10 0.9 0.49", "158 Ga3 0.972 2.48 0.3 1.19", "159 Ga3Zn 0.975 2.12 0.4 1.38", "160 Ga3 1.002 1.70 1.0 0.89", "161 Ga3 1.031 1.49 0.8 1.18", "162 Ga3 1.008 1.58 0.3 1.70", "163 Ga3 0.999 1.66 1.0 1.08", "164 Ga3 1.003 1.64 1.5 0.59", "165 Ga3 0.987 1.96 0.6 1.30", "166 Ga2Zn 0.978 2.29 0.3 0.96", "167 Ga2Zn2 0.994 1.79 1.5 0.77", "168 Ga2Zn 1.004 1.61 1.1 0.46", "169 Ga3 0.972 2.18 1.0 0.56", "170 Ga4 0.978 1.90 0.4 1.73", "171 Ga2Zn 0.979 2.27 0.5 1.57", "172 Ga3 0.981 2.23 0.5 1.34", "173 Ga2Zn 0.981 2.02 0.8 2.07"], "mean_eV": 1.12, "standard_deviation_eV": 0.47, "mean_by_metals_eV": {"GaZn2": "0.25 at 3 sites", "Ga2Zn": "0.96 at 22 sites", "Ga2Zn2": "1.14 at 5 sites", "Ga3": "1.15 at 53 sites", "Ga3Zn": "1.51 at 9 sites", "Ga4": "1.56 at 4 sites"}}, "O_on_which_no_minimum_was_kept": {"Ga3": 2}, "cell's_gap_eV": {"r²SCAN": 2.16, "HSE06": 3.38, "DD-PBE0": 4.69, "HISS": 4.34, "HSE06, relaxed": 3.43}, "lowest_at_charge_+1": [{"site": "O 76 (Ga2Zn)", "its_metals_in_the_perfect_film_(and_how_many_O_each_has)": "Ga at 1.89 Å (5 O), Zn at 1.91 Å (4 O), Ga at 1.91 Å (5 O)", "hydrogen_is": "a hydroxyl", "hydrogen": [{"nearest_O_Å": 0.969, "next_O_Å": 2.19, "between_those_O_Å": 3.02, "nearest_O's_metals": "Ga at 1.88 Å (5 O), Zn at 1.97 Å (4 O)", "Bader_charge_e": 0.6}], "H's_wavenumbers_cm⁻¹": [3669, 1036, 538], "film's_change": {"furthest_move": "Zn by 1.01 Å", "move_over_0.5_Å": "1 Zn, 1 Ga and 4 O", "bonds_broken": "2 Ga–O and 2 Zn–O", "bonds_made": "2 Ga–O and 1 Zn–O"}, "atoms_within_3.5_Å_xyz": "H 0.00 0.00 0.00; O -0.23 0.10 0.93; O 0.31 1.12 -1.86; Ga -1.77 -0.83 1.49; Zn 1.30 -0.18 2.13; O -1.64 -2.24 0.14; O 2.40 -1.19 0.86; O 0.37 -1.84 -2.13; Ga 1.19 2.40 -0.96; O 2.43 1.68 0.19; Ga 0.85 -0.20 -2.91; Ga -1.35 -2.29 -1.66; Ga 3.29 0.06 -0.29; O 2.66 -0.82 -1.94; O -1.72 0.39 3.01", "formation_energy_eV": {"r²SCAN": -0.77, "HSE06": -0.57, "DD-PBE0": -0.07, "HISS": -0.3, "HSE06, relaxed": -0.54}}, {"site": "O 76 (Ga2Zn)", "its_metals_in_the_perfect_film_(and_how_many_O_each_has)": "Ga at 1.89 Å (5 O), Zn at 1.91 Å (4 O), Ga at 1.91 Å (5 O)", "hydrogen_is": "a hydroxyl", "hydrogen": [{"nearest_O_Å": 0.976, "next_O_Å": 1.99, "between_those_O_Å": 2.91, "nearest_O's_metals": "Ga at 1.90 Å (5 O), Zn at 1.98 Å (4 O)", "Bader_charge_e": 0.61}], "H's_wavenumbers_cm⁻¹": [3517, 1060, 693], "film's_change": {"furthest_move": "Zn by 1.03 Å", "move_over_0.5_Å": "1 Zn and 4 O", "bonds_broken": "2 Ga–O and 2 Zn–O", "bonds_made": "2 Ga–O and 1 Zn–O"}, "atoms_within_3.5_Å_xyz": "H 0.00 0.00 0.00; O -0.19 -0.04 0.96; O 0.41 0.88 -1.74; Ga -1.65 -1.10 1.56; Zn 1.40 -0.34 2.11; Ga 1.32 2.24 -0.98; O -1.53 -2.45 0.16; O 2.48 -1.35 0.84; O 2.56 1.54 0.17; O 0.46 -2.02 -2.19; Ga 0.94 -0.36 -2.90; Ga -1.23 -2.51 -1.63; O -2.43 2.03 1.15; Ga 3.39 -0.11 -0.32; Ga -1.30 1.79 2.60; O -1.37 0.05 3.16; O -0.15 2.97 1.81", "formation_energy_eV": {"r²SCAN": -0.76, "HSE06": -0.55, "DD-PBE0": -0.04, "HISS": -0.24, "HSE06, relaxed": -0.52}}], "lowest_H⁻_at_charge_−1,_from_171_starts": [{"hydrogen_is": "H on metal", "hydrogen": [{"nearest_O_Å": 2.418, "its_metals": "Ga at 1.61 Å (4 O), Zn at 1.68 Å (3 O)", "Bader_charge_e": -0.41}], "H's_wavenumbers_cm⁻¹": [1792, 1097, 751], "film's_change": {"furthest_move": "Zn by 1.32 Å", "move_over_0.5_Å": "2 Zn, 3 O and 1 Ga", "bonds_broken": "1 Ga–O and 2 Zn–O", "bonds_made": "2 Zn–O"}, "atoms_within_3.5_Å_xyz": "H 0.00 0.00 0.00; Ga 0.39 0.95 1.25; Zn -0.66 0.69 -1.39; O -0.95 -0.30 2.20; O 2.06 1.38 0.19; O -1.58 -0.88 -1.98; O 0.84 1.09 -2.51; O -2.01 1.87 -0.86; O 2.36 -1.11 -1.28; O -0.52 2.53 1.66; O 1.41 0.52 2.80; Ga 1.89 2.21 -1.48; Ga 3.28 -0.02 -0.20", "formation_energy_eV": {"r²SCAN": 0.52, "HSE06": 0.32, "DD-PBE0": -0.24, "HISS": -0.16, "HSE06, relaxed": 0.29}}, {"hydrogen_is": "H on metal", "hydrogen": [{"nearest_O_Å": 2.334, "its_metals": "Ga at 1.55 Å (3 O)", "Bader_charge_e": -0.42}], "H's_wavenumbers_cm⁻¹": [2030, 786, 608], "film's_change": {"furthest_move": "Ga by 0.93 Å", "move_over_0.5_Å": "1 Ga", "bonds_broken": "1 Ga–O"}, "atoms_within_3.5_Å_xyz": "H 0.00 0.00 0.00; Ga -0.75 -1.13 0.74; O -0.47 1.53 -1.70; Ga 0.18 2.36 -0.23; O 0.28 -2.54 0.10; O -1.20 2.09 1.01; O 1.73 1.92 0.59; O -0.83 -0.52 2.52; Ga 1.83 -1.88 -0.85; O 1.07 -1.27 -2.48; O -2.54 -1.48 0.52; Ga -0.68 1.30 2.64; O 2.66 -1.26 0.79; Ga 2.96 0.57 0.50; O -1.85 -1.22 -2.12; O 2.83 -0.05 -1.38; Ga -2.05 0.59 -2.42", "formation_energy_eV": {"r²SCAN": 0.54, "HSE06": 0.34, "DD-PBE0": -0.22, "HISS": -0.1, "HSE06, relaxed": 0.31}}], "level_(+1/−1)_with_H⁻_alone_at_−1,_from_the_conduction_edge_eV": {"r²SCAN": 0.65, "HSE06": 0.44, "DD-PBE0": -0.08, "HISS": 0.07, "HSE06, relaxed": 0.42}, "methods_agree_on_its_sign": false, "lowest_hydroxyls_beside_two_trapped_electrons_at_charge_−1,_from_347_starts": [{"hydrogen_is": "a hydroxyl", "hydrogen": [{"nearest_O_Å": 0.971, "next_O_Å": 2.25, "between_those_O_Å": 3.13, "nearest_O's_metals": "Ga at 1.84 Å (4 O), Ga at 2.01 Å (5 O)", "Bader_charge_e": 0.61}], "trapped_electrons": {"of_the_highest_filled_level": "Ga with 3 O has 25% (and gains 0.75 e), Zn with 3 O has 20% (and gains 0.40 e)", "closest_of_those_metals": "Ga–Zn at 2.42 Å, against 3.42 in the perfect film"}, "H's_wavenumbers_cm⁻¹": [3643, 1052, 598], "film's_change": {"furthest_move": "Ga by 2.89 Å", "move_over_0.5_Å": "3 Ga, 4 Zn and 6 O", "bonds_broken": "5 Ga–O and 3 Zn–O", "bonds_made": "6 Ga–O and 4 Zn–O"}, "atoms_within_3.5_Å_xyz": "H 0.00 0.00 0.00; O -0.53 -0.81 0.09; O 1.83 1.07 -0.75; Ga 0.40 -2.33 -0.41; Ga -1.76 -0.48 1.63; O -0.73 0.93 2.17; O -1.37 2.27 -0.14; Zn 0.45 2.62 -0.92; Ga 2.33 -0.49 -1.51; O 2.14 -1.83 -0.24; O -3.20 -0.26 0.52; O -0.08 1.63 -2.85; O 1.28 -0.82 -2.96; Ga 0.70 0.58 3.28; Ga -1.44 2.71 1.65", "formation_energy_eV": {"r²SCAN": 0.26, "HSE06": 0.07, "DD-PBE0": -0.37, "HISS": 0.0, "HSE06, relaxed": 0.06}, "notes": ["It was relaxed from a minimum that the search at a single site met, and then tested and converged like the others.", "The film doesn't go back once this form is undone, but in r²SCAN stays 0.58 eV over where it began, which could hide a gain of its own."]}, {"hydrogen_is": "a hydroxyl", "hydrogen": [{"nearest_O_Å": 0.97, "next_O_Å": 2.29, "between_those_O_Å": 3.24, "nearest_O's_metals": "Ga at 1.88 Å (4 O), Ga at 2.10 Å (5 O)", "Bader_charge_e": 0.6}], "trapped_electrons": {"of_the_highest_filled_level": "Zn with 3 O has 25% (and gains 0.52 e), Ga with 3 O has 23% (and gains 0.66 e)", "closest_of_those_metals": "Zn–Ga at 2.30 Å, against 3.05 in the perfect film"}, "H's_wavenumbers_cm⁻¹": [3669, 1062, 517], "film's_change": {"furthest_move": "Ga by 1.63 Å", "move_over_0.5_Å": "3 Ga, 1 O and 2 Zn", "bonds_broken": "3 Ga–O and 3 Zn–O", "bonds_made": "2 Ga–O and 3 Zn–O"}, "atoms_within_3.5_Å_xyz": "H 0.00 0.00 0.00; O -0.32 0.84 -0.37; O 0.90 -1.70 1.24; Ga -1.95 1.30 0.45; Ga 1.26 1.72 -1.43; O 2.19 0.15 -1.61; Ga 2.57 -0.61 1.31; O -1.77 -2.01 1.39; O -3.15 -0.10 0.25; O 1.79 2.63 0.07; O 1.89 0.45 2.64; Ga -0.33 -1.90 2.68; O -1.81 1.81 2.16", "formation_energy_eV": {"r²SCAN": 0.5, "HSE06": 0.16, "DD-PBE0": -0.49, "HISS": -0.46, "HSE06, relaxed": 0.14}, "notes": ["The film doesn't go back once this form is undone, but in r²SCAN stays 0.35 eV over where it began, which could hide a gain of its own."]}, {"hydrogen_is": "a hydroxyl", "hydrogen": [{"nearest_O_Å": 0.973, "next_O_Å": 2.38, "between_those_O_Å": 3.23, "nearest_O's_metals": "Ga at 1.99 Å (5 O), Zn at 2.07 Å (5 O), Zn at 2.16 Å (3 O)", "Bader_charge_e": 0.6}], "trapped_electrons": {"of_the_highest_filled_level": "Zn with 3 O has 23% (and gains 0.47 e), Ga with 4 O has 22% (and gains 0.67 e)", "closest_of_those_metals": "Zn–Ga at 2.34 Å, against 2.99 in the perfect film"}, "H's_wavenumbers_cm⁻¹": [3617, 904, 760], "film's_change": {"furthest_move": "Zn by 1.35 Å", "move_over_0.5_Å": "2 Zn, 3 O and 1 Ga", "bonds_broken": "2 Ga–O and 2 Zn–O", "bonds_made": "2 Zn–O"}, "atoms_within_3.5_Å_xyz": "H 0.00 0.00 0.00; O -0.44 -0.67 0.55; O -0.24 2.08 -1.14; Zn -2.34 -0.73 -0.26; Ga -0.83 0.06 2.36; Zn 0.97 -2.30 0.55; O -0.40 1.83 1.77; O 2.37 1.09 0.24; O -1.69 -0.25 -2.03; Ga 1.30 2.21 1.13; O 2.17 -1.65 -0.89; Ga -1.74 1.59 -1.93; O -2.75 0.09 1.61; Ga 3.27 -0.53 0.08; O 0.85 -0.14 3.27", "formation_energy_eV": {"r²SCAN": 0.58, "HSE06": 0.36, "DD-PBE0": -0.15, "HISS": 0.0, "HSE06, relaxed": 0.33}}, {"hydrogen_is": "a hydroxyl", "hydrogen": [{"nearest_O_Å": 0.974, "next_O_Å": 1.96, "between_those_O_Å": 2.89, "nearest_O's_metals": "Ga at 1.89 Å (5 O), Ga at 2.14 Å (4 O)", "Bader_charge_e": 0.6}], "trapped_electrons": {"of_the_highest_filled_level": "Ga with 3 O has 21% (and gains 0.65 e), Ga with 4 O has 18% (and gains 0.54 e)", "closest_of_those_metals": "Ga–Ga at 2.52 Å, against 2.73 in the perfect film"}, "H's_wavenumbers_cm⁻¹": [3569, 1100, 609], "film's_change": {"furthest_move": "O by 2.34 Å", "move_over_0.5_Å": "1 O and 1 Ga", "bonds_broken": "3 Ga–O", "bonds_made": "1 Ga–O and 1 Zn–O"}, "atoms_within_3.5_Å_xyz": "H 0.00 0.00 0.00; O -0.92 -0.32 -0.08; O 1.58 1.10 -0.36; Ga -1.98 1.16 0.42; O 0.11 0.16 -2.55; Ga -1.03 -1.37 -1.94; O 1.44 -0.17 2.30; Ga 1.82 0.27 -2.04; O -1.09 1.66 2.07; Ga -0.24 0.25 2.94; O -0.91 2.84 -0.16; Ga 0.98 2.88 -0.55; Ga 2.86 0.80 0.99; O 2.50 -1.39 -1.74; O -1.56 -1.03 2.90; O -2.77 1.65 -1.22", "formation_energy_eV": {"r²SCAN": 0.55, "HSE06": 0.29, "DD-PBE0": -0.26, "HISS": -0.11, "HSE06, relaxed": 0.26}, "notes": ["The film doesn't go back once this form is undone, but in r²SCAN stays 0.91 eV over where it began, which could hide a gain of its own."]}], "that_level_with_the_lower_of_H⁻_and_a_hydroxyl_beside_two_trapped_electrons_eV": {"r²SCAN": 0.51, "HSE06": 0.32, "DD-PBE0": -0.21, "HISS": -0.08, "HSE06, relaxed": 0.3}, "methods_agree_on_that_one's_sign": false, "notes": ["The defect was undone at 27 minima of charge +1, and the film gained under 0.05 eV at each."], "run_times": ["rough r²SCAN relaxations of a search, in our DFT code, 175 runs (174 to 175 atoms): 63 to 2,275 s each on 4 vCPUs (AMD EPYC, Intel Xeon).", "r²SCAN single points at the search's sites, with the search for lower states, in our DFT code, 5 runs (175 atoms): 24 to 90 s each on one H100.", "r²SCAN relaxation and single point, in our DFT code, 17 runs (174 to 175 atoms): 150 to 917 s each on 8 vCPUs (AMD EPYC, AMD EPYC 9755, Intel Xeon).", "single points in HSE06, DD-PBE0, HISS, with the search for lower states, in our DFT code, 21 runs (174 to 175 atoms): 38 to 59 s each on one H100.", "HSE06 relaxation and single point, in our DFT code, 12 runs (174 to 175 atoms): 21 to 29 s each on one H100.", "single points in r²SCAN, HSE06, DD-PBE0, HISS, with the search for lower states, in our DFT code (174 atoms): 123 s on one H100.", "single points in HSE06, with the search for lower states, in our DFT code (174 atoms): 44 s on one H100.", "the whole cell's rough r²SCAN force constants, by finite differences, in our DFT code, 16 runs (175 atoms): 130 to 188 s each on one H100.", "r²SCAN saddle search and single point, in our DFT code, 9 runs (175 atoms): 186 to 784 s each on 8 vCPUs (AMD EPYC, Intel Xeon).", "HSE06 saddle search and single point, in our DFT code, 9 runs (175 atoms): 27 to 57 s each on one H100.", "the molecule H₂ in each method, in our DFT code (2 atoms): 41 s on one H200.", "r²SCAN force constants by finite differences, in our DFT code, 13 runs (175 atoms): 161 to 1,215 s each on 8 vCPUs (AMD EPYC, AMD EPYC 9755, Intel Xeon).", "single points in HSE06, DD-PBE0, HISS, with the search for lower states, in our DFT code, 2 runs (175 atoms): 655 to 668 s each on 16 vCPUs (AMD EPYC 9R45).", "HSE06 relaxation and single point, in our DFT code, 2 runs (175 atoms): 470 to 566 s each on 16 vCPUs (AMD EPYC 9R45)."]}